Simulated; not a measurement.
{"formula": "HfPd9Ga2", "space_group": "P4/mmm", "property": "Bader charges", "method": {"name": "r²SCAN, with Bader's analysis of the density", "program": "our DFT code", "known_error": "In our tests on over 100 crystals, our DFT code's and VASP's mean charges of an element differed by 0.01 e in the median, and by about 0.3 e at most, in perchlorates, where our DFT code's match a calculation with all the electrons."}, "notes": ["Sites are numbered by element in the order of the structure's list, and are given only where an element's atoms differ by 0.05 e or more.", "A Bader charge is not an oxidation state: in a salt it's usually smaller, and in an alloy it also counts how the atoms share the space.", "Our own script averages the atoms' charges, and gives any maximum of the density on a bond between two like atoms of a non-metal or metalloid to those atoms.", "Electrons between the atoms, as in an electride, count as an atom's unless the density has a maximum there.", "The values leave out spin–orbit coupling."], "structure": {"cell": {"a": 3.947, "c": 11.602}, "sites": [["Hf", "1a", 0, 0, 0], ["Pd", "1c", 0.5, 0.5, 0], ["Pd", "2e", 0, 0.5, 0.5], ["Pd", "2h", 0.5, 0.5, 0.3349], ["Pd", "4i", 0, 0.5, 0.1708], ["Ga", "2g", 0, 0, 0.3413]], "relaxed_in": "r²SCAN", "starting_structure": "a calculated one from the Alexandria database"}, "values": {"mean_charges_e": {"Hf": 1.87, "Pd": -0.35, "Ga": 0.66}, "charges_of_unlike_sites_e": {"Pd1": -0.56, "Pd2": -0.26, "Pd3": -0.23, "Pd4": -0.41}, "mean_basin_volumes_Å3": {"Hf": 12.1, "Pd": 16.0, "Ga": 12.2}}, "ground_state": {"method": "r²SCAN", "program": "our DFT code", "energy_above_hull_meV_per_atom": 24, "magnetic_order": "none"}, "run_times": {"this_property": ["Our DFT code, r²SCAN single point with Bader charges (12 atoms, 486 k-points): 39 s on 4 vCPUs (AMD EPYC)."]}}